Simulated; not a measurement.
{"formula": "Ca2GeO4", "space_group": "Pnma", "property": "refractive index and optical absorption", "method": {"name": "r²SCAN by independent particles, moved to HSE06's gap, without excitons, local fields, phonons or spin–orbit coupling", "program": "dft", "known_error": "In our tests on 54 crystals with direct gaps over 1.2 eV, it missed the refractive index measured below the gap by 3% on average, while Abbe numbers were about a quarter too high, and absorption near the edge was often only half the measured."}, "notes": ["The remaining notes are on the crystal's structure and ground state.", "The gap in r²SCAN is typically 20 to 30% too narrow, by our tests."], "caution": "The crystal's structure or ground state is in some doubt; see the notes after the results.", "values": {"refractive_index_at_long_wavelengths": 1.71, "electronic_permittivity": 2.92, "refractive_index_at_589_nm": 1.73, "refractive_index_at_589_nm_by_polarisation": {"along a": 1.71, "along b": 1.73, "along c": 1.75}, "birefringence_at_long_wavelengths": 0.032, "birefringence_at_589_nm": 0.034, "abbe_number": 50, "onset_of_direct_absorption_at_1_per_μm_eV": 5.61, "onset_above_band_gap_eV": 0.14, "onset_of_direct_absorption_at_10_per_μm_eV": 6.36, "direct_absorption_at_589_nm_per_μm": 0, "efficiency_of_an_ideal_solar_cell_0.5_μm_thick_by_direct_absorption_percent": 0.0}, "structure": {"cell": {"a": 11.388, "b": 6.777, "c": 5.238}, "sites": [["Ca", "4a", 0, 0, 0], ["Ca", "4c", 0.2204, 0.25, 0.4923], ["Ge", "4c", 0.4039, 0.25, 0.9303], ["O", "4c", 0.0462, 0.25, 0.7125], ["O", "4c", 0.4072, 0.25, 0.2633], ["O", "8d", 0.1637, 0.5438, 0.2837]], "relaxed_in": "r²SCAN", "starting_structure": "a measured one from the Crystallography Open Database"}, "ground_state": {"method": "r²SCAN", "program": "dft", "energy_above_hull_meV_per_atom": 0, "magnetic_order": "none"}, "notes_on_the_results": {"notes": ["Every transition is moved up by 1.13 eV, which makes the least direct gap 5.56 eV, as in HSE06. The band gap in HSE06 is 5.46 eV, and without phonons nothing is absorbed between the two.", "The transition across r²SCAN's least direct gap, at Γ, is allowed: its Kane energy 2|p|²/m is 1.4 eV, as a mean over polarisations (0.00 along a, 4.2 along b and 0.00 along c). That is summed over the 3 transitions within about 0.03 eV of the lowest. Another strong transition lies only 0.03 eV higher, and isn't counted.", "Some polarisation reaches 1 per μm at 5.59 eV, and at 5.77 eV all of them do, a spread of 0.19 eV. By axis, it is first reached at 5.60 eV along a, 5.59 eV along b and 5.77 eV along c.", "Up to 13 eV, the mean ε₂, smoothed, has peaks of 3.8 at 10.0 eV and 3.8 at 11.9 eV.", "The onsets share the error of HSE06's gap. In our tests on crystals other than halides to which it gave 4 to 6 eV, HSE06 missed 14 measured band gaps by 0.4 eV on average, nearly always too narrow, and 28 edges of absorption by as much, either way.", "The remaining notes are on the crystal's structure and ground state.", "Learned potentials relaxed some other structures of this formula and put them higher, and DFT didn't calculate them, so one may still be lower."]}, "run_times": {"this_property": ["HSE06 single point with band energies (28 atoms, 18 k-points, bands at 1 k-point): 77 s on 16 vCPUs (AMD EPYC).", "r²SCAN single point with independent-particle optics, 2 runs (28 atoms, 48 k-points): 34 s (1 k-point for the optics, 89 empty bands) and 28 min (126 empty bands) on 4 vCPUs.", "Together these used 2.2 vCPU-hours."]}}